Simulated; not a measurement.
{"formula": "PdCu2", "space_group": "C2/m", "property": "plasma frequency and Fermi velocity", "method": {"name": "r²SCAN", "program": "The DFT code and BoltzTraP2 26.3.1", "known_error": "In our tests on 28 metals, its plasma frequencies missed the measured ones by 13% in the median and were mostly too high, most of all in the magnets Fe and FeSn, at 1.7 and 2.6 times the measured."}, "notes": ["BoltzTraP2 interpolated the bands from 814 irreducible k-points. The sums over the Fermi surface are at 300 K, without spin–orbit coupling. The plasma frequency is Drude's, unscreened. All electrons are taken to have one mean free path λ, which isn't calculated. Correlations that make electrons heavier are left out."], "structure": {"cell": {"a": 8.019, "b": 3.786, "c": 5.195, "beta": 104.9}, "sites": [["Pd", "4i", 0.3396, 0, 0.1765], ["Cu", "2a", 0, 0, 0], ["Cu", "2c", 0, 0, 0.5], ["Cu", "4i", 0.3302, 0, 0.6637]], "relaxed_in": "r²SCAN", "starting_structure": "a calculated one from the Alexandria database"}, "values": {"plasma_frequency_eV": 6.14, "rms_fermi_velocity_1e5_m_per_s": 7.69, "resistivity_times_mean_free_path_1e-16_ohm_m2": 10.8, "lowest_plasma_frequency_eV": 5.83, "highest_plasma_frequency_eV": 6.5, "resistivity_times_mean_free_path_along_best_axis_1e-16_ohm_m2": 9.7, "resistivity_times_mean_free_path_along_worst_axis_1e-16_ohm_m2": 11.5}, "ground_state": {"method": "r²SCAN", "program": "dft", "energy_above_hull_meV_per_atom": 6, "magnetic_order": "none"}, "notes_on_the_results": {"notes": ["The plasma frequency is 6.50 eV normal to the ab plane, 6.06 along a and 5.83 along b, with a root mean square of 6.14. On their own k-mesh, these sums have 0.31 states per eV and atom at the Fermi level.", "The resistivity times λ is 9.70 × 10⁻¹⁶ Ω m² at 9° from the normal to the ab plane, 11.4 along b and 11.5 at 9° from a, with a harmonic mean of 10.8."]}, "run_times": {"this_property": ["r²SCAN single point with band energies (6 atoms, 576 k-points, bands at 262 k-points): 27 s on 4 vCPUs (AMD EPYC).", "r²SCAN single point with band energies, 2 runs (6 atoms, 576 k-points): 11 s (bands at 320 k-points) and 12 s (bands at 814 k-points) on 16 vCPUs (AMD EPYC).", "BoltzTraP2, band interpolation and Boltzmann transport, 2 runs (6 atoms, 4 bands): 11 s (814 irreducible k-points) and 12 s (262 irreducible k-points) on 4 vCPUs (Intel Xeon).", "Together these used 9.5 vCPU-minutes."]}}